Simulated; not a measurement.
{"formula": "Cs2PoF7", "space_group": "C2/c", "property": "electric field gradients and quadrupole couplings", "method": {"name": "r²SCAN", "program": "dft", "known_error": "In our tests on 74 crystals, none a known magnet or with a U, 83 quadrupole couplings lay typically 10% from the measured ones, but small ones can be far off, and in four salts with nearly degenerate d orbitals Fe's Mössbauer splittings were mostly 1.6 to 3 times too large."}, "notes": ["The gradients are for atoms at rest. Vzz is the tensor's principal value of largest size. A coupling is the size of eQVzz/h, for the isotope's tabulated quadrupole moment Q (Stone, IAEA, INDC(NDS)-0833, 2021). A site's number counts its element's sites in the structure's order.", "Spin–orbit coupling is left out, which can move the gradients at and beside Po. In our tests it moved some heavy elements' by next to nothing, and Bi's in Bi₂Se₃ by over half.", "We haven't compared a gradient at Po with measurement, so the known error doesn't cover it.", "The gradients are those of the magnetic state, whose order, uneven filling of the orbitals or slight distortion can give a site a gradient or an asymmetry that the structure's symmetry forbids. Where it makes a site's atoms differ, the largest is given. An NQR line leaves out the hyperfine field of that order, which would split it.", "The remaining notes are on the crystal's structure and ground state.", "Nearly all the compounds of Po from which the hull is built are copies of like elements' compounds, so a missing competing phase is likelier than usual.", "Without spin–orbit coupling, the gap in r²SCAN of a compound of Pb, Bi or Po can be far wider than the real one, as it is in PbTe and Bi₂Te₃.", "r²SCAN can choose the wrong magnetic order, or give one to a crystal that really has none."], "caution": "Some of these results are doubtful; see the notes after them.", "structure": {"cell": {"a": 15.314, "b": 7.25, "c": 8.857, "beta": 130}, "sites": [["Cs", "8f", 0.1709, 0.0071, 0.2189], ["Po", "4e", 0, 0.5517, 0.25], ["F", "4e", 0, 0.8476, 0.25], ["F", "8f", 0.0713, 0.3718, 0.0373], ["F", "8f", 0.1057, 0.317, 0.4135], ["F", "8f", 0.1588, 0.3758, 0.8348]], "relaxed_in": "r²SCAN", "starting_structure": "a guess, made by putting other elements into another crystal's structure, with its cell estimated from like compounds, by learned potentials and a fit to DFT's volumes"}, "values": {"sites": {"Cs": {"Vzz_1e21_V_per_m2": -5.03, "asymmetry": 0.96, "Vzz_axis": "towards a neighbouring F", "isotope": "133Cs", "quadrupole_coupling_size_MHz": 0.417, "highest_NQR_line_MHz": 0.08}, "Po": {"Vzz_1e21_V_per_m2": 14.1, "asymmetry": 0.47}, "F1": {"Vzz_1e21_V_per_m2": 13.3, "asymmetry": 0.02}, "F2": {"Vzz_1e21_V_per_m2": 14.8, "asymmetry": 0.18}, "F3": {"Vzz_1e21_V_per_m2": 15.1, "asymmetry": 0.1}, "F4": {"Vzz_1e21_V_per_m2": 14.8, "asymmetry": 0.11}}}, "ground_state": {"method": "r²SCAN", "program": "dft", "energy_above_hull_meV_per_atom": 0, "magnetic_order": "ferromagnetic", "kind_of_order_is_decided_in_this_method": false}, "notes_on_the_results": {"notes": ["Where the asymmetry is near 1, Vzz's sign and axis say little.", "The remaining notes are on the crystal's structure and ground state.", "The crystal's relaxation moved far from the starting structure.", "The magnetic order is undecided, since a rougher run with opposed spins, which are slight within the atomic spheres, ended near or below parallel spins and wasn't followed up."]}, "run_times": {"this_property": ["r²SCAN single point with electric field gradients (20 atoms, 120 k-points, spin-polarised): 39 s on 16 vCPUs (Intel Xeon)."]}}